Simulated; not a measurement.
{"formula": "TiFeAl", "space_group": "Cmcm", "property": "Bader charges", "method": {"name": "r²SCAN, with Bader's analysis of the density", "program": "our DFT code", "known_error": "In our tests on over 100 crystals, our DFT code's and VASP's mean charges of an element differed by 0.01 e in the median, and by about 0.3 e at most, in perchlorates, where our DFT code's match a calculation with all the electrons."}, "notes": ["A Bader charge is not an oxidation state: in a salt it's usually smaller, and in an alloy it also counts how the atoms share the space.", "Our own script averages the atoms' charges, and gives any maximum of the density on a bond between two like atoms of a non-metal or metalloid to those atoms.", "Electrons between the atoms, as in an electride, count as an atom's unless the density has a maximum there.", "The remaining notes are on the crystal's structure and ground state.", "r²SCAN puts the magnetic metals Cr, Fe and Co too low in energy beside many of their compounds, so one that has been made can seem unstable, most of all where that element is among its competing phases.", "r²SCAN can give a metal moments that are too large, or that the real one lacks, and can choose the wrong order."], "caution": "The crystal's structure or ground state is in some doubt; see the notes after the results.", "values": {"mean_charges_e": {"Ti": 1.07, "Fe": -1.34, "Al": 0.27}, "mean_basin_volumes_Å3": {"Ti": 11.3, "Fe": 17.6, "Al": 14.0}}, "structure": {"cell": {"a": 4.178, "b": 9.861, "c": 4.163}, "sites": [["Ti", "4c", 0, 0.1023, 0.25], ["Fe", "4c", 0, 0.7583, 0.25], ["Al", "4c", 0, 0.4018, 0.25]], "relaxed_in": "r²SCAN", "starting_structure": "a calculated one from the Alexandria database"}, "ground_state": {"method": "r²SCAN", "program": "our DFT code", "energy_above_hull_meV_per_atom": 42, "magnetic_order": "ferrimagnetic", "kind_of_order_is_decided_in_this_method": false}, "notes_on_the_results": {"notes": ["The remaining notes are on the crystal's structure and ground state.", "Another structure of this formula, one from the Materials Project in space group Amm2, lies 18 meV per atom below the crystal.", "The magnetic order is undecided, since the lowest states are too close to rank with confidence."]}, "run_times": {"this_property": ["Our DFT code, r²SCAN single point with Bader charges (6 atoms, 1,120 k-points, spin-polarised): 28 s on 16 vCPUs (AMD EPYC)."]}}